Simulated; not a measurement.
{"formula": "CrAsTe4", "space_group": "P2/m", "property": "relaxed structure and formation energy", "method": {"name": "r²SCAN+rVV10", "program": "dft", "known_error": "On layered crystals in our tests, it missed measured formation enthalpies by 0.08 eV per atom and volumes by 1.9% on average. Its competing phases and elements may have used any of our builds. Put on one zero, their energies agreed within 0.13 meV per atom in nine of ten, but about one magnetic run in fifty ended in another state."}, "notes": ["The values with spin–orbit coupling rest on a further run, with no atom moved and the spins started along c. All the others leave it out.", "The hull is built from a list of measured and predicted phases of these elements, in the same method. Most of those were relaxed by a learned potential and then loosely by DFT, which in a few left the potential's cell as it was.", "In our tests the cohesive energies of 22 transition metals missed by 0.4 eV per atom on average, and a compound carries its elements' errors in proportion.", "The states at the Fermi level are averaged over about 0.1 eV.", "A label such as Te1 counts that element's sites, in the structure's order.", "The formation energy is relative to antiferromagnetic bcc Cr, grey As and trigonal Te.", "Our list of phases has no other structure of this formula, so none was compared.", "r²SCAN+rVV10 can give a metal moments that are too large, or that the real one lacks, and can choose the wrong order."], "structure": {"cell": {"a": 5.806, "b": 3.914, "c": 7.13, "beta": 94.77}, "sites": [["Cr", "1a", 0, 0, 0], ["As", "1f", 0, 0.5, 0.5], ["Te", "2m", 0.2663, 0, 0.3247], ["Te", "2n", 0.2638, 0.5, 0.8593]], "relaxed_in": "r²SCAN+rVV10", "before_relaxation": {"source": "a calculated one from the Alexandria database", "space_group": "P2/m", "cell": {"a": 6.092, "b": 3.822, "c": 7.158, "beta": 92.73}, "sites": [["Cr", "1a", 0, 0, 0], ["As", "1f", 0, 0.5, 0.5], ["Te", "2m", 0.2598, 0, 0.31], ["Te", "2n", 0.2511, 0.5, 0.8499]]}}, "values": {"formation_energy_eV_per_atom": -0.147, "energy_above_hull_meV_per_atom": 53, "cohesive_energy_eV_per_atom": 2.95, "band_gap_eV": 0.0, "states_at_fermi_level_per_eV_per_atom": 0.35, "unenhanced_sommerfeld_coefficient_mJ_per_K2_per_mol_of_atoms": 0.84, "density_g_per_cm3": 6.55, "volume_Å3_per_atom": 26.91, "magnetic_order": "antiferromagnetic", "kind_of_order_is_decided_in_this_method": true, "net_moment_μB_per_formula_unit": 0.0, "formation_energy_with_spin_orbit_eV_per_atom": -0.152, "band_gap_with_spin_orbit_eV": 0.0, "states_at_fermi_level_with_spin_orbit_per_eV_per_atom": 0.38, "dimensions_of_bonding": 2, "is_polar": false, "nearest_neighbours_Å": {"Cr–Te": 2.67, "As–Te": 2.85}, "neighbours": {"Cr": "6 Te (2 at 2.67 and 4 at 2.73 Å) [CrTe₆ octahedron]", "As": "6 Te (4 at 2.85 and 2 at 2.87 Å)", "Te1": "1 Cr at 2.67 Å and 2 As at 2.85 Å", "Te2": "2 Cr at 2.73 Å, 1 As at 2.87 Å and 1 Te at 3.26 Å"}, "shortest_distances_of_other_pairs_Å": {"Cr–Cr": 3.91}, "lowest_mixture_of_other_formulas": [{"formula": "CrAsTe3", "space_group": "C2/m", "share_of_atoms": 0.833, "formation_energy_eV_per_atom": -0.241, "structure_is_from": "our own calculations"}, {"formula": "Te", "share_of_atoms": 0.167}], "energy_above_that_mixture_meV_per_atom": 53}, "notes_on_the_results": {"notes": ["DFT reaches this structure both by itself and after a learned potential has taken the relaxation's first steps. No distortion of lower symmetry was looked for, except any that an order of spins or orbitals brings, so the crystal may be unstable against one.", "The strongest bonds, judged by their lengths, form layers, and the shortest contact between those is Te–Te at 3.26 Å."]}, "run_times": {"relaxation_and_ground_state": ["The learned potential PET-OMat, first guess at the structure, which DFT may not use (6 atoms): 7 s on 4 vCPUs (AMD EPYC).", "r²SCAN+rVV10 single point, 3 runs (6 atoms): from 11 s (48 k-points, spin-polarised) to 12 s (280 k-points, light settings) on 4 vCPUs (AMD EPYC), summing to 35 s.", "r²SCAN+rVV10 single point, 23 runs (spin-polarised, light settings): from 7 s (6 atoms, 288 k-points) to 21 s (24 atoms, 70 k-points) on 16 vCPUs (AMD EPYC), summing to 3.7 min.", "r²SCAN+rVV10 relaxation, 6 runs (spin-polarised): from 8 s (6 atoms, 90 k-points, 5 steps) to 37 s (6 atoms, 540 k-points, 7 steps) on 16 vCPUs (AMD EPYC), summing to 2.6 min.", "r²SCAN+rVV10 single point with band energies (12 atoms, 270 k-points, bands at 218 k-points, spin-polarised): 47 s on 16 vCPUs (AMD EPYC).", "r²SCAN+rVV10 single point with density of states (12 atoms, 70 k-points, 560-point k-mesh for the density of states, spin-polarised): 27 s on 16 vCPUs (AMD EPYC).", "r²SCAN+rVV10+SOC single point with density of states (12 atoms, 70 k-points, 560-point k-mesh for the density of states): 94 s on 16 vCPUs (AMD EPYC).", "Together these used 2.5 vCPU-hours."]}}